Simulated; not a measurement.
{"fragment": "CHCCH", "formula": "C3H2", "face": "Mo(321)", "about": "Part of a network of reactions for the thermal atomic layer deposition of Mo on itself. The slab was cut from the crystal at rev-vdW-DF2's lattice (a = 3.149 Å), and is 8.2 Å thick, with its lowest 45% of atoms held. It has narrow (110) terraces, between close-packed steps. In rev-vdW-DF2's tests of this slab with Cl, CO and an adatom, a finer k-mesh than the energies' moved an energy of adsorption by up to 0.02 eV (0.9%), a wider cell (where the site was the same) by 0.010 eV (0.5%), and more held layers by 0.007 eV (0.4%), where the percentages are of those energies' mean size.", "method": "Plane-wave PAW DFT. rev-vdW-DF2 made the structures and vibrations, from starts that learned potentials proposed, and r²SCAN+rVV10, optB88-vdW and RPBE are single points on those structures. optB88-vdW is close kin to rev-vdW-DF2, so their agreement shows little, and RPBE has no dispersion, so it binds large fragments too weakly. A star marks what is adsorbed. Each fragment is alone in its cell on a clean face, where a film that grows is crowded and rough. Energies are electronic, with no zero-point energy unless they say so. The slab is Mo66, with its lowest 30 atoms held, in a cell of 1.11 nm² by 25 Å, with a dipole correction. Its k-mesh is 2×2 shifted for structures and 3×3 for energies, which are extrapolated from a Gaussian smearing of 0.2 eV. Each energy had a search for lower electronic states. rev-vdW-DF2's also tested for a magnet, and the other methods have spin only where it found one. Free molecules and solids were relaxed in rev-vdW-DF2 too, in cells and meshes of their own, and each method has one cutoff for them and the slab. Atoms count as bonded within 1.22 times the sum of their covalent radii plus 0.1 Å, and hollows of different stacking aren't told apart. Wavenumbers are with the slab held still, so by the reduced mass the stretch of a bond to one of its atoms is too low, by up to about half where that atom is much the lighter.", "search": "The learned potential PET-MAD relaxed 112 starts, which were made by docking it at random sites. It then tried 64 changes to the lowest. Another learned potential relaxed 144 more starts. DFT relaxed 5 of the proposed structures.", "known_errors": ["Against 9 binding energies of H, O and small molecules on Ru, Rh and Ir, derived from measurements, the mean absolute error was 0.33 eV (29% of the mean size) in rev-vdW-DF2, 0.49 (43%) in r²SCAN+rVV10, 0.33 (29%) in optB88-vdW and 0.29 (25%) in RPBE. In rev-vdW-DF2, all of them were too strong. RPBE's error is mostly that of NH₃ and two alkanes, which it binds too weakly or not at all. In rev-vdW-DF2, 7 differences between them of over 0.2 eV (0.61 on average) were 25% off, and 100% had the right sign. So rev-vdW-DF2 missed our pass mark (0.2 eV and 25%, with differences under 50% off and 85% right in sign). Trends between faces are barely tested. No measured case had a halogen, a precursor or a large ligand, or was on Mo or a compound.", "A random 75 early fragments were searched again, about three times as hard and from another seed. In rev-vdW-DF2 that found a state over 0.1 eV lower (3% of a mean formation energy) in 6 of them, by at most 0.8 eV. The larger ones among them had had about 50 to 65 starts on PET-MAD, where later ones have 112."], "formation_energy_eV": {"reaction": "3 CH4(g) → CHCCH* + 5 H2(g)", "rev-vdW-DF2": 2.02, "r²SCAN+rVV10": 2.27, "optB88-vdW": 2.15, "RPBE": 3.13, "range": "1.11 eV, 46% of their mean size (0.25 eV without RPBE)", "signs": "agree"}, "in_rev-vdW-DF2": {"bonded": "C to 2 Mo; C to 3 Mo (×2); H to 1 Mo", "bonds_to_the_slab_Å": {"C1–Mo(s)": [2.15, 2.2], "C3–Mo(s)": [2.2, 2.26, 2.44], "C4–Mo(s)": [2.16, 2.26, 2.3], "H5–Mo(s)": [2.15]}, "own_bonds_Å": {"C1–H2": 1.09, "C1–C3": 1.39, "C3–C4": 1.43, "C4–H5": 1.14}, "bader_charge_e": -1.52, "bader_charges_e": {"C1": -0.5, "H2": 0.07, "C3": -0.49, "C4": -0.61, "H5": 0.01}, "work_function_eV": {"clean": 4.45, "with_it": 4.38}, "d_band_centre_of_the_bonded_atoms_when_clean_eV": -0.19, "largest_move_of_a_slab_atom_Å": 0.15, "wavenumbers_cm-1": "268 299 316 359 395 435 532 655 670 919 926 1096 1393 2517 3044", "poses_and_their_eV_above_it_on_the_structures_mesh": [["C to 2 Mo; C to 3 Mo (×2); H to 1 Mo", 0.0], ["C to 3 Mo (×2); C to 4 Mo", 0.09], ["C to 3 Mo (×3)", 0.15], ["C to 3 Mo (×3)", 0.33], ["C to 4 Mo (×2); C to 3 Mo", 0.61]], "structure_Å": "C1 0.00 0.00 1.58; H2 0.03 0.04 2.68; C3 0.83 0.68 0.70; C4 1.67 1.81 0.50; H5 1.36 2.68 1.17; Mo(s) 0.57 -1.47 0.04; Mo(s) -1.53 0.42 0.13; Mo(s) 0.56 1.21 -1.42; Mo(s) 1.54 3.71 -0.71; Mo(s) 3.49 1.75 -0.67"}, "run_times": ["a search for a fragment's poses with the learned potential PET-MAD (71 atoms): 284 s on 16 vCPUs (AMD EPYC).", "relaxations with a learned potential, and not DFT (71 atoms): 22 s on one shared H100.", "rev-vdW-DF2 relaxation of a slab, 6 runs (66 to 71 atoms): 29 to 292 s each on 16 vCPUs (AMD EPYC, Intel Xeon).", "rev-vdW-DF2 single point on a slab, with a search for lower electronic states, 4 runs (66 to 71 atoms): 16 to 458 s each on 16 vCPUs (AMD EPYC, Intel Xeon).", "r²SCAN+rVV10 single point on a slab, with a search for lower electronic states, 2 runs (66 to 71 atoms): 117 to 218 s each on 16 vCPUs (AMD EPYC).", "optB88-vdW single point on a slab, with a search for lower electronic states, 2 runs (66 to 71 atoms): 36 to 63 s each on 16 vCPUs (AMD EPYC).", "RPBE single point on a slab, with a search for lower electronic states, 2 runs (66 to 71 atoms): 34 to 35 s each on 16 vCPUs (AMD EPYC).", "rev-vdW-DF2 force constants of an adsorbate by finite differences in the DFT code (71 atoms): 379 s on 16 vCPUs (AMD EPYC)."]}